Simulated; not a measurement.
{"formula": "NiZnSi", "space_group": "P4/nmm", "property": "orbital make-up of the electronic states", "method": {"name": "r²SCAN, with Löwdin's projections of the states", "program": "our DFT code", "known_error": "In our tests on 61 crystals, our DFT code and VASP agreed within 0.05 eV on a centre and 1 point on a share nine times in ten, but another choice of orbitals often changes a share by 10 to 60% of itself, and typically moves a centre by 0.1 eV, or by 0.3 for an early metal's d and 0.7 for a metal's p."}, "notes": ["Our DFT code projects the states on free atoms' orbitals, made orthogonal by Löwdin's method, and our own script averages over energy, so counts and shares are approximate.", "A shell's centre is the mean energy of the middle 80% of its filled states, over all its element's atoms, and its marks are the means around their 10% and 90% points. Its count includes its share of the bonds, so a formally empty shell has one too.", "In our tests against measurement (in arXiv:1505.05245 and arXiv:2007.11150), r²SCAN put the d states of Zn and Cd 1.6 to 3.2 eV too high.", "Energies are from the Fermi level, and states are counted down to −12 eV, or −17 for Zn 3d and Si 3p. A shell may have gaps between its marks, so its centre is a mean and needn't be a level. Weight in a distant band can pull a mark far out, and the centre too.", "Densities of states are of both spins, and are converged to about 5%, except beside narrow peaks and in dips. Those at the Fermi level are averaged over about 0.1 eV, so beside a steep edge they take in its tail.", "The rest of the states lies in shells that aren't named, such as most elements' outer s, or in no orbital, as between the atoms. Most metals' empty p shells aren't projected on, so their neighbours' counts and shares take in part of that weight."], "values": {"filled_shells": {"Ni 3d": {"electrons_per_atom": 8.9, "centre_eV": -2.54, "lower_mark_eV": -4.4, "upper_mark_eV": -1.1}, "Zn 3d": {"electrons_per_atom": 9.9, "centre_eV": -7.57, "lower_mark_eV": -7.9, "upper_mark_eV": -6.9}, "Si 3p": {"electrons_per_atom": 3.5, "centre_eV": -3.93, "lower_mark_eV": -7.7, "upper_mark_eV": -0.8}}, "states_at_the_fermi_level_per_eV_per_atom": 0.47, "mean_states_per_eV_per_atom_in_ranges_from_the_fermi_level": {"−1.5 to 0 eV": 0.45, "−0.3 to 0 eV": 0.57, "0 to 0.3 eV": 0.41, "0 to 1.5 eV": 0.29}, "shares_at_the_fermi_level_percent": {"Ni 3d": 43, "Si 3p": 36, "Zn 3d": 1, "the rest": 19}, "states_at_the_fermi_level_per_eV_per_atom_of_its_element": {"Ni 3d": 0.61, "Zn 3d": 0.017, "Si 3p": 0.51}}, "structure": {"origin_choice": 2, "cell": {"a": 3.765, "c": 5.577}, "sites": [["Ni", "2a", 0.75, 0.25, 0], ["Zn", "2c", 0.25, 0.25, 0.3127], ["Si", "2c", 0.25, 0.25, 0.7502]], "relaxed_in": "r²SCAN", "starting_structure": "a calculated one from the Alexandria database"}, "ground_state": {"method": "r²SCAN", "program": "our DFT code", "energy_above_hull_meV_per_atom": 114, "magnetic_order": "none"}, "notes_on_the_results": {"notes": ["Within 1.5 eV of the Fermi level the density of states, per eV and atom and averaged over about 0.1 eV, is highest (0.67) at −0.55 eV. It stays above half of that from −0.97 to +0.42 eV. Within 1.5 eV of the Fermi level it is lowest (0.20) at the upper end of that range."]}, "run_times": {"this_property": ["Our DFT code, r²SCAN single point with density of states (6 atoms, 700 k-points, 3,888-point k-mesh for the density of states): 55 s on 4 vCPUs (Intel Xeon)."]}}